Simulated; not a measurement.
{"what": "the O 1s and Al 2p XPS lines at a defect", "defect": "interstitial H", "place": "2.7 Å into the amorphous Al₂O₃ from interface 1, amorphous ZrO₂ under amorphous Al₂O₃", "stack": "amorphous ZrO₂ on amorphous Al₂O₃", "series": ["XPS lines: interstitial H in a stack of amorphous ZrO₂ on amorphous Al₂O₃, by its depth at interface 1, amorphous ZrO₂ under amorphous Al₂O₃"], "model": "The clean cell has 250 atoms and is 11.0 × 11.0 Å in the plane. It repeats 12 Å of amorphous ZrO₂ and 11 Å of amorphous Al₂O₃, with no vacuum. The periodic stack has 12 Å of amorphous ZrO₂ and 11 Å of amorphous Al₂O₃, with two abrupt interfaces and no hydrogen. Both glasses were melted and quenched together, with walls to keep their cations from mixing, on the learned potential NEP89, and then annealed on the learned potential PET-MAD, while a restraint kept the layers from polarising along the normal. This one was chosen from 8 that r²SCAN relaxed, by their energies, gaps, built-in fields and odd coordinations. It was made with Hf, of which Zr then replaced all. r²SCAN aged it by keeping whichever of 294 local disturbances lowered it, and relaxed its atoms and its period at a fixed area. The glass rearranged a little on that replacement, with atoms moving by up to 1.3 Å. It is one model of many possible local structures.", "method": "XPS binding energies by ΔSCF in VASP 6.6.1, with plane waves to 420 eV and PAW potentials, in the screened hybrid HSE06, the meta-GGA r²SCAN and the GGA PBEsol, each self-consistent. A binding energy is the total energy with one core electron taken from one atom, less the ground state's, with the atoms held. The valence electrons relax about the hole. The hole is spherical and has no spin, and the other core electrons are frozen, so there are no multiplets, spin–orbit splittings, satellites or widths. The structures were relaxed beforehand in our DFT code's HSE06. The runs have the one k-point (¼, ¼, ¼). The electron leaves the cell, and the hole's periodic images are removed by this study's own solution of Komsa and Pasquarello's model, with the layers' calculated optical permittivities. That leaves a lone hole at its nearest interface, with the thick layer on each side going on for ever, and with any layer of under 8.5 Å between them as it is. No layer has free carriers. The defect has the lowest form that a search found near its site, from starts that were built by rule or proposed by learned potentials. It's named as it was built, and its bonds show what it became. Only a few of the added and near atoms have a hole. Most near ones were picked for a bond to an added atom or for the largest change of their potential in our DFT code, so they aren't typical. Each charge has the spin that a search for lower electronic states found in our DFT code, and keeps it with the hole. Of the charges that stayed at the defect, those given are up to three that HSE06 has lowest as the Fermi level crosses the gap of amorphous ZrO₂, with the one at its top, and the neutral one of a bare O vacancy. None under −4 was tried, and those over +4 only for some impurities and added protons. The defect's own images are removed by that model too, with static permittivities, and its cell is lined up with the clean stack at the far atoms. The PAW files are Al_GW, H, O and Zr_sv. VASP's warning from BRMIX comes once, as a charged cell's run starts from neutral atoms' densities, and is harmless there. Where mixing didn't settle, a run went on by direct minimisation, and any error from FEXCP is that first try's.", "known_errors": "Against measurements, this study's HSE06 values (r²SCAN's at metals) were off on average by 0.32 eV (28.4%) in 55 shifts of atoms at interfaces or defects (with the right sign in 50 of the 51 of 0.3 eV or more), 0.33 eV (12.1%) in 16 shifts between layers (with the right sign in 16 of the 16 of 0.3 eV or more) and 0.42 eV (42% of a typical shift of 1 eV) in 38 lines counted from another element's or from a metal's Fermi level. Our marks are 25% with nine right signs in ten for each of the first two groups, and 0.5 eV for the third. By those, the first misses. Without GeO₂'s values, whose miss led us to change Ge's PAW file, the first group was 0.29 eV (26.6%) off, and the first misses. 49 more measured values have no calculated one. A measured peak's assignment to a bonding is itself often inferred, and some were measured on another shell, as Ga's and Ge's 3d. Of the shifts in the first two groups, O's 12 were 0.50 eV (32.1%) off. As a test of the frozen core, HSE06's shifts between gas molecules were set against all-electron ΔSCF in PySCF: O 1s was, on average over 15 shifts, 0.02 eV (1%) off; Al 2p was, on average over 2 shifts, 0.15 eV (12%) off. In r²SCAN, a cell of twice the area moved six shifts in three clean stacks by up to 0.04 eV (4% of a shift of 1 eV), and a 4 × 4 mesh of k-points by up to 0.01. A shift between two layers includes this model's interface dipole. Its error can only be judged from the band offsets, which have the functional's own error too. Over this study's defects the size checks average 0.02, 0.03 and 0.07 eV at charges 0, ±1 and ±2 (about 9, 3 and 6% of the initial-state changes), though far-reaching forms have none. At ±3 and ±4, where few have one, the correction for the defect's images averages 0.4 eV (25%). No higher charge has one, so those are the least sure. ", "notes": ["With the defect in charge −1, 5 bonds beyond the defect's own atoms have formed or broken, so the changes include a rearrangement of the stack."], "conventions": "A shift is positive where the binding energy is higher, and counts from a layer's mean line in the clean stack: O 1s from that of the amorphous ZrO₂ and Al 2p from that of the amorphous Al₂O₃. A mean line is that of the layer's regular inner atoms, with their mean initial state and the mean screening of up to three of them. A shift's initial-state part is that of the core's Kohn–Sham level in the ground state, and its final-state part is the rest, which comes from how the hole is screened. Each binding energy is calculated as a difference from the same line in a gas, and put on an absolute scale by the measured O 1s at 539.9 eV in H₂O (as given in Huang, J. Chem. Theory Comput., 20, 7990, 2024) and Al 2p at 79.33 eV in Al(C₅H₇O₂)₃ (as given in Schaaf, Lawrence Berkeley Laboratory preprint LBL-4176, 1975, on an old scale that is probably about 0.2 eV low). A shift uses no measured value. The valence edge of amorphous ZrO₂ is its bulk's, at the layer's middle in the clean stack, in each functional's own bands, and a crystal's includes spin–orbit coupling. Its distance from this cell's last filled level is our DFT code's, with r²SCAN's for PBEsol. A measurement from the Fermi level is higher by that level's height over the edge. An IAO charge is an atom's charge in our DFT code's intrinsic atomic orbitals, in HSE06, without the hole. Atoms keep their numbers in the clean stack. A depth counts from the plane that divides two layers, which an interface's own atoms can lie on either side of. Interface 1 is amorphous ZrO₂ under amorphous Al₂O₃. Interface 2 is amorphous ZrO₂ over amorphous Al₂O₃. Added atoms follow the last. A change is an atom's binding energy with the defect, less its own in the clean stack. Places in Å count from the defect's centre, with z across the layers. A size check is what a cell of twice the area, relaxed again, would add to a line's initial-state part, going by the potential at that atom in our DFT code's HSE06. The values don't include it.", "mean_lines_of_the_clean_stack": [{"line": "O 1s", "layer": "amorphous ZrO₂", "inner_atoms": 39, "of_which_a_hole_counts_in_the_mean": 3, "shift_eV": "the zero", "O 1s binding energy from the valence edge of amorphous ZrO₂, eV": {"HSE06": 527.23, "r²SCAN": 527.95, "PBEsol": 528.38}, "standard_deviation_of_their_initial_state_shifts_in_PBEsol_eV": 0.19, "slope_of_the_layer's_initial_state_shifts_along_z_in_PBEsol_eV_per_nm": -0.05, "part of the line that is screening by the other layers, in the continuum model, eV": 0.04}, {"line": "Al 2p", "layer": "amorphous Al₂O₃", "inner_atoms": 23, "of_which_a_hole_counts_in_the_mean": 3, "shift_eV": "the zero", "Al 2p binding energy from the valence edge of amorphous ZrO₂, eV": {"HSE06": 71.8, "r²SCAN": 72.52, "PBEsol": 72.81}, "standard_deviation_of_their_initial_state_shifts_in_PBEsol_eV": 0.24, "slope_of_the_layer's_initial_state_shifts_along_z_in_PBEsol_eV_per_nm": -0.32, "part of the line that is screening by the other layers, in the continuum model, eV": -0.06}, {"line": "O 1s", "layer": "amorphous Al₂O₃", "inner_atoms": 39, "of_which_a_hole_counts_in_the_mean": 3, "shift_eV": {"HSE06": 0.86, "r²SCAN": 0.94, "PBEsol": 0.85}, "O 1s binding energy from the valence edge of amorphous ZrO₂, eV": {"HSE06": 528.09, "r²SCAN": 528.88, "PBEsol": 529.23}, "standard_deviation_of_their_initial_state_shifts_in_PBEsol_eV": 0.44, "slope_of_the_layer's_initial_state_shifts_along_z_in_PBEsol_eV_per_nm": -0.32, "part of the line that is screening by the other layers, in the continuum model, eV": -0.08}], "the_same_atoms_in_the_clean_stack": [{"atom": "O201", "place": "0.9 Å into the amorphous Al₂O₃ from interface 1", "bonds_angstrom": {"Al158": 1.806, "Al123": 2.005, "Zr17": 2.112}, "bond_angles_degrees": [111, 115, 124], "iao_charge": -0.85, "O 1s shift, eV": {"HSE06": 0.63, "r²SCAN": 0.66, "PBEsol": 0.59}, "parts_of_PBEsol's_shift_eV": {"initial_state": 0.04, "final_state": 0.55}}, {"atom": "Al172", "place": "2.3 Å into the amorphous Al₂O₃ from interface 1", "bonds_angstrom": {"O218": 1.784, "O81": 1.848, "O100": 1.852, "O196": 1.86, "O96": 1.957}, "iao_charge": 1.32, "Al 2p shift, eV": {"HSE06": 0.1, "r²SCAN": 0.09, "PBEsol": 0.07}, "parts_of_PBEsol's_shift_eV": {"initial_state": 0.19, "final_state": -0.12}}, {"atom": "O96", "place": "3.3 Å into the amorphous Al₂O₃ from interface 1", "bonds_angstrom": {"Al162": 1.785, "Al172": 1.957, "Al152": 1.984, "Al146": 2.106}, "iao_charge": -0.87, "O 1s shift, eV": {"HSE06": 1.33, "r²SCAN": 1.39, "PBEsol": 1.32}, "parts_of_PBEsol's_shift_eV": {"initial_state": 0.27, "final_state": 1.05}}], "with_the_defect": [{"charge": "+1", "net_spin_moment_mu_B": 0, "Fermi levels at which our DFT code's HSE06 has it lowest of the charges that stayed at the defect, in eV over the valence edge of amorphous ZrO₂ where that layer comes nearest, in a gap of 5.06 eV": [0.0, 4.12], "place": "1.8 Å into the amorphous Al₂O₃ from interface 1", "new_bonds_angstrom": {"O201–H251": 1.01}, "broken_bonds_angstrom": {"Zr40–O50": 3.04, "Al123–O201": 2.38, "Al130–O243": 3.03}, "atoms_with_a_hole": [{"atom": "O201", "which": "bonded to the added H", "place": "1.0 Å into the amorphous Al₂O₃ from interface 1", "bonds_angstrom": {"H251": 1.015, "Al158": 1.824, "Zr17": 2.407}, "bond_angles_degrees": [103, 112, 123], "iao_charge": -0.8, "O 1s shift, eV": {"HSE06": 2.22, "r²SCAN": 2.24, "PBEsol": 2.05}, "parts_of_PBEsol's_shift_eV": {"initial_state": 1.04, "final_state": 1.01}, "change_eV": {"HSE06": 1.6, "r²SCAN": 1.58, "PBEsol": 1.46}, "parts_of_PBEsol's_change_eV": {"initial_state": 1.0, "final_state": 0.46}, "size_check_eV": -0.06}, {"atom": "Al172", "which": "3.5 Å from the defect's centre", "place": "2.3 Å into the amorphous Al₂O₃ from interface 1", "bonds_angstrom": {"O218": 1.784, "O81": 1.855, "O196": 1.865, "O100": 1.886, "O96": 1.955}, "iao_charge": 1.32, "Al 2p shift, eV": {"HSE06": 0.41, "r²SCAN": 0.39, "PBEsol": 0.35}, "parts_of_PBEsol's_shift_eV": {"initial_state": 0.47, "final_state": -0.12}, "change_eV": {"HSE06": 0.31, "r²SCAN": 0.3, "PBEsol": 0.28}, "parts_of_PBEsol's_change_eV": {"initial_state": 0.28, "final_state": 0.0}, "size_check_eV": 0.05}, {"atom": "O96", "which": "4.9 Å from the defect's centre", "place": "3.3 Å into the amorphous Al₂O₃ from interface 1", "bonds_angstrom": {"Al162": 1.785, "Al152": 1.933, "Al172": 1.955, "Al146": 2.161}, "iao_charge": -0.87, "O 1s shift, eV": {"HSE06": 1.5, "r²SCAN": 1.55, "PBEsol": 1.47}, "parts_of_PBEsol's_shift_eV": {"initial_state": 0.41, "final_state": 1.06}, "change_eV": {"HSE06": 0.17, "r²SCAN": 0.16, "PBEsol": 0.15}, "parts_of_PBEsol's_change_eV": {"initial_state": 0.14, "final_state": 0.01}, "size_check_eV": 0.06}], "near_atoms_angstrom": {"H251": [0.0, 0.0, 0.0], "O201": [0.27, -0.6, -0.77], "O243": [-0.43, 1.06, 1.11], "Al158": [-0.96, -1.92, -1.06], "Al127": [-0.31, 2.5, 0.12], "O197": [-0.68, 2.0, -1.67], "Al157": [-0.59, 0.29, 2.66], "Zr17": [0.95, 0.96, -2.47], "Al123": [2.26, -1.68, -0.02], "O81": [1.49, 2.36, -0.58], "O100": [2.9, 0.01, 0.19], "O188": [1.32, -2.39, 1.34], "O232": [-2.59, -1.85, -0.23], "O73": [-1.71, -1.08, 2.47], "O245": [-0.02, -3.38, -0.69], "Al172": [2.92, 1.87, 0.49], "O186": [0.93, -0.28, 3.42], "O96": [4.53, 1.34, 1.47]}, "PBEsol's initial-state changes of the near atoms' lines, with no hole, eV": {"O201 1s": 1.0, "O243 1s": -0.08, "Al158 2p": 0.17, "Al127 2p": 0.03, "O197 1s": 0.16, "Al157 2p": 0.05, "Zr17 3d": 0.12, "Al123 2p": 0.19, "O81 1s": 0.17, "O100 1s": 0.33, "O188 1s": 0.33, "O232 1s": 0.19, "O73 1s": 0.16, "O245 1s": 0.17, "Al172 2p": 0.28, "O186 1s": 0.05}}, {"charge": "−1", "net_spin_moment_mu_B": 0, "Fermi levels at which our DFT code's HSE06 has it lowest of the charges that stayed at the defect, in eV over the valence edge of amorphous ZrO₂ where that layer comes nearest, in a gap of 5.06 eV": [4.14, 5.06], "place": "3.1 Å into the amorphous Al₂O₃ from interface 1", "new_bonds_angstrom": {"Zr2–O100": 2.11, "O115–Al126": 2.08, "Al172–H251": 1.64}, "broken_bonds_angstrom": {"Zr40–O50": 3.04, "O96–Al146": 2.76, "O100–Al172": 2.59}, "atoms_with_a_hole": [{"atom": "O201", "which": "3.0 Å from the defect's centre", "place": "0.9 Å into the amorphous Al₂O₃ from interface 1", "bonds_angstrom": {"Al158": 1.796, "Al123": 2.069, "Zr17": 2.07}, "bond_angles_degrees": [107, 116, 124], "iao_charge": -0.83, "O 1s shift, eV": {"HSE06": 0.45, "r²SCAN": 0.5, "PBEsol": 0.44}, "parts_of_PBEsol's_shift_eV": {"initial_state": -0.09, "final_state": 0.53}, "change_eV": {"HSE06": -0.18, "r²SCAN": -0.16, "PBEsol": -0.15}, "parts_of_PBEsol's_change_eV": {"initial_state": -0.12, "final_state": -0.03}}, {"atom": "Al172", "which": "bonded to the added H", "place": "2.5 Å into the amorphous Al₂O₃ from interface 1", "bonds_angstrom": {"H251": 1.635, "O218": 1.821, "O96": 1.868, "O81": 1.877, "O196": 1.916}, "iao_charge": 1.11, "Al 2p shift, eV": {"HSE06": -0.88, "r²SCAN": -0.87, "PBEsol": -0.84}, "parts_of_PBEsol's_shift_eV": {"initial_state": -0.53, "final_state": -0.31}, "change_eV": {"HSE06": -0.98, "r²SCAN": -0.97, "PBEsol": -0.92}, "parts_of_PBEsol's_change_eV": {"initial_state": -0.72, "final_state": -0.2}}, {"atom": "O96", "which": "2.6 Å from the defect's centre", "place": "3.0 Å into the amorphous Al₂O₃ from interface 1", "bonds_angstrom": {"Al162": 1.758, "Al172": 1.868, "Al152": 1.9}, "bond_angles_degrees": [105, 106, 135], "iao_charge": -0.9, "O 1s shift, eV": {"HSE06": 0.66, "r²SCAN": 0.74, "PBEsol": 0.69}, "parts_of_PBEsol's_shift_eV": {"initial_state": -0.35, "final_state": 1.04}, "change_eV": {"HSE06": -0.67, "r²SCAN": -0.65, "PBEsol": -0.63}, "parts_of_PBEsol's_change_eV": {"initial_state": -0.62, "final_state": -0.01}}], "near_atoms_angstrom": {"H251": [0.0, 0.0, 0.0], "Al172": [0.87, 1.23, -0.64], "O100": [1.3, -1.05, -1.81], "O81": [-0.56, 1.7, -1.76], "O96": [2.51, 0.5, -0.11], "O218": [0.71, 2.33, 0.79], "O186": [-1.07, -0.89, 2.17], "Al152": [2.29, -1.38, -0.27], "O119": [1.63, -1.57, 1.44], "Al123": [0.17, -2.46, -1.53], "Al157": [-2.6, -0.34, 1.44], "O201": [-1.47, -1.4, -2.2], "Al149": [-0.3, -2.49, 1.7], "O243": [-2.93, 0.84, 0.16], "O188": [-0.67, -2.99, -0.01], "Al146": [1.55, 1.7, 2.19], "Al127": [-2.32, 1.87, -1.13]}, "PBEsol's initial-state changes of the near atoms' lines, with no hole, eV": {"Al172 2p": -0.72, "O100 1s": -0.32, "O81 1s": -0.2, "O96 1s": -0.62, "O218 1s": 0.11, "O186 1s": -0.28, "Al152 2p": 0.08, "O119 1s": -0.04, "Al123 2p": -0.17, "Al157 2p": -0.07, "O201 1s": -0.12, "Al149 2p": -0.02, "O243 1s": -0.16, "O188 1s": -0.26, "Al146 2p": 0.09, "Al127 2p": -0.13}}], "agreement_of_the_functionals_on_the_changes": {"margin": 0.1, "all methods": {"on_each_atom's_sign": {"agree": 6, "disagree": 0}, "on_each_pair's_order": {"agree": 15, "disagree": 0}}, "r²SCAN against HSE06": {"on_each_atom's_sign": {"agree": 6, "disagree": 0}, "on_each_pair's_order": {"agree": 15, "disagree": 0}, "mean_difference": 0.00167, "mean_absolute_difference_as_percent_of_the_mean_size": 2.3, "mean_absolute_difference_in_changes_between_atoms_as_percent_of_their_mean_size": 1.9}, "PBEsol against HSE06": {"on_each_atom's_sign": {"agree": 6, "disagree": 0}, "on_each_pair's_order": {"agree": 15, "disagree": 0}, "mean_difference": -0.01, "mean_absolute_difference_as_percent_of_the_mean_size": 8.2, "mean_absolute_difference_in_changes_between_atoms_as_percent_of_their_mean_size": 7.8}}, "median minutes for one hole on 32 CPUs, with each functional starting from the last one's orbitals": {"PBEsol": 2.7, "r²SCAN": 3.7, "HSE06": 25.5}, "run_times": ["single points of the ground state in VASP, in PBEsol, then r²SCAN, then HSE06, 3 runs (250 to 251 atoms): 1,869 to 3,481 s each on 32 vCPUs (AMD EPYC, Intel Xeon).", "single points with a core hole in VASP, in PBEsol, then r²SCAN, then HSE06, 18 runs (250 to 251 atoms): 1,366 to 2,804 s each on 32 vCPUs (AMD EPYC, Intel Xeon)."]}